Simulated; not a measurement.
{"formula": "RbAuF4", "space_group": "I4/mcm", "property": "Seebeck coefficient against doping and temperature", "of": {"carriers": "holes"}, "method": {"name": "Boltzmann equation at a constant relaxation time, on r²SCAN's bands with spin–orbit coupling", "program": "The DFT code and BoltzTraP2 26.3.1", "known_error": "In our only tests with gaps over 1 eV in r²SCAN, on three oxides and TiCoSb, whose gaps reach 2.2 eV, it fell short of all 14 measured coefficients, typically by a third."}, "notes": ["BoltzTraP2 interpolated the bands from 38 k-points that symmetry leaves distinct, and misses further points near the edges by about 1 meV.", "Each mass is that of one parabolic band with as many holes and the same conductivity or Seebeck coefficient.", "The values without an axis are for grains of all orientations side by side.", "While one sign of carrier conducts, the coefficient depends on how the relaxation time changes with energy, and not on its length. The second set of values has scattering in proportion to the density of states, which in doped crystals missed measurements by more, nearly always falling short, and sometimes had the wrong sign.", "Doping only moves the Fermi level in the static crystal's bands, which is crude at 10²¹ per cm³. Phonon drag and polarons are left out, and whether the crystal can be so doped or so heated isn't calculated.", "The remaining notes are on the crystal's structure and ground state.", "In our tests on compounds of Rh, Ir, Pd, Pt or Au with oxygen or a halogen, the gap in r²SCAN was typically 30 to 50% narrower than HSE06's, which may itself be too wide.", "With spin–orbit coupling a gap in r²SCAN is usually too narrow, so it needn't be nearer the real one than the gap without."], "caution": "Some of these results are doubtful; see the notes after them.", "structure": {"cell": {"a": 6.169, "c": 11.95}, "sites": [["Rb", "4a", 0, 0, 0.25], ["Au", "4d", 0, 0.5, 0], ["F", "16l", 0.1577, 0.6577, 0.1135]], "relaxed_in": "r²SCAN", "starting_structure": "a measured one from the Crystallography Open Database"}, "values": {"net_doping_per_cm3": [1e+18, 1e+19, 1e+20, 1e+21], "seebeck_coefficient_microvolt_per_K": {"300 K": [814, 615, 417, 218], "600 K": [834, 636, 437, 235], "900 K": [840, 641, 442, 240]}, "seebeck_coefficient_with_scattering_by_density_of_states_microvolt_per_K": {"300 K": [774, 576, 378, 188], "600 K": [821, 622, 424, 223], "900 K": [833, 634, 436, 234]}, "seebeck_coefficient_by_axis_microvolt_per_K": {"a": {"300 K": [822, 623, 424, 225], "600 K": [837, 639, 440, 238], "900 K": [841, 643, 444, 241]}, "c": {"300 K": [780, 582, 384, 185], "600 K": [817, 619, 420, 219], "900 K": [832, 633, 434, 233]}}, "conductivity_over_relaxation_time_1e18_per_ohm_m_s": {"300 K": [0.0018, 0.018, 0.18, 1.7], "600 K": [0.0011, 0.011, 0.11, 1.0], "900 K": [0.00073, 0.0073, 0.072, 0.69]}, "conductivity_over_relaxation_time_by_axis_1e18_per_ohm_m_s": {"a": {"300 K": [0.0022, 0.022, 0.22, 2.1], "600 K": [0.0013, 0.013, 0.13, 1.3], "900 K": [0.00093, 0.0093, 0.093, 0.88]}, "c": {"300 K": [0.001, 0.01, 0.1, 0.89], "600 K": [0.00049, 0.0049, 0.049, 0.45], "900 K": [0.00032, 0.0032, 0.032, 0.29]}}, "fermi_level_below_the_valence_band_top_eV": {"300 K": [-0.2, -0.14, -0.08, -0.01], "600 K": [-0.44, -0.32, -0.2, -0.08], "900 K": [-0.69, -0.51, -0.33, -0.15]}, "conductivity_mass_in_electron_masses": {"300 K": [15, 15, 15, 17], "600 K": [27, 27, 27, 28], "900 K": [39, 39, 39, 41]}, "seebeck_mass_in_electron_masses": {"300 K": [12, 12, 12, 11], "600 K": [7.0, 7.0, 6.9, 6.5], "900 K": [4.9, 4.9, 4.8, 4.5]}, "highest_power_factor_over_relaxation_time_1e10_W_per_m_K2_s": {"300 K": 8.1, "600 K": 5.5, "900 K": 4.0}, "doping_at_that_power_factor_per_cm3": {"300 K": 1e+21, "600 K": 1e+21, "900 K": 1e+21}, "seebeck_coefficient_at_that_power_factor_microvolt_per_K": {"300 K": 218, "600 K": 235, "900 K": 240}, "gap_of_these_bands_eV": 2.9}, "ground_state": {"method": "r²SCAN", "program": "dft", "energy_above_hull_meV_per_atom": 0, "magnetic_order": "none"}, "notes_on_the_results": {"notes": ["The holes are so heavy that they may hop rather than move in bands, which the calculation assumes.", "The bands have a gap of 2.90 eV, against a gap of 3.04 eV without spin–orbit coupling.", "Within 0.3 eV of their top, the valence bands have maxima at the zone-boundary point k = (0.5, 0.5, 0) (2 valleys), at the zone-boundary point k = (0, 0, 1) (one valley), at a point near k = (0, 0, 0.5) (2 valleys, 0.05 eV lower) and at the zone-boundary point k = (0.5, 0.5, 0.5) (2 valleys, 0.05 eV lower). Here k is in the reciprocal axes of the conventional cell. Valleys with a barrier of under 15 meV between them count as one.", "The highest power factor is sought among the dopings of 10¹⁷ to 10²¹ per cm³ that give the coefficient the carriers' own sign, and leave the Fermi level within 0.5 eV of the gap. At 300, 600 and 900 K it is still rising at one of those limits."]}, "run_times": {"this_property": ["r²SCAN+SOC single point with band energies, 2 runs (12 atoms, 36 k-points): 9 s (bands at 27 k-points) and 12 s (bands at 39 k-points) on 16 vCPUs (AMD EPYC).", "BoltzTraP2, band interpolation and Boltzmann transport (12 atoms, 8 bands, 38 irreducible k-points): 4 s on 4 vCPUs (AMD EPYC).", "BoltzTraP2, band interpolation and search for valleys (12 atoms, 8 bands, 38 irreducible k-points): 2 s on 4 vCPUs (AMD EPYC).", "Together these used 6.0 vCPU-minutes."]}}